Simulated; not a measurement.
{"formula": "Ag5SbS6", "space_group": "C2/m", "property": "optical response and colour of a metal", "method": {"name": "r²SCAN", "program": "dft", "known_error": "In our tests on 21 metals, its reflectance near 633 nm missed the measured one by 4 percentage points in the median, but by 19 to 28 in copper, TiN and AuAl₂, and in an earlier test by 38 in VN."}, "notes": ["The spectrum is that of independent particles, without local fields or spin–orbit coupling. The free electrons' damping isn't calculated, but taken as 0.1 eV. The transitions between bands are smeared by 0.1 eV, and their lifetimes, which would smooth peaks and dips, are left out.", "A reflectance is a flat surface's at normal incidence, and the colour is that of its mirror reflection in daylight. They and ε are means over polarisations. The film is free-standing and has that mean ε, and the sunlight is AM1.5G. The sphere is far smaller than the wavelength, and a value for a range is a mean over photon energy. The dip is the lowest clear local minimum from 390 to 750 nm, and its place is only rough.", "r²SCAN puts the filled d bands of Ag too high, so any transitions from them begin too low, in a true metal by some tenths of an eV.", "The lowest plasmon is taken as the first energy at which ε₁ rises through zero with an ε₂ under 2, or under 5 if that zero is sharp. The strongest peak of energy loss can lie far higher. Over 8 eV ε₁ often grazes zero, so the plasmon can be many eV wide, and another zero could have counted. Its energy hasn't been tested against measurement."], "structure": {"cell": {"a": 6.713, "b": 11.252, "c": 6.615, "beta": 111.4}, "sites": [["Ag", "2a", 0, 0, 0], ["Ag", "4g", 0, 0.3451, 0], ["Ag", "4h", 0, 0.1724, 0.5], ["Sb", "2d", 0, 0.5, 0.5], ["S", "4i", 0.2422, 0, 0.7059], ["S", "8j", 0.2201, 0.3412, 0.7596]], "relaxed_in": "r²SCAN", "starting_structure": "a calculated one from the Alexandria database"}, "values": {"unscreened_plasma_energy_of_free_electrons_eV": 2.14, "least_unscreened_plasma_energy_over_polarisations_eV": 1.87, "polarisation_of_plasmon_and_onset": "in the direction in which the crystal conducts best", "lowest_plasmon_eV": 17.14, "interband_onset_eV": null, "reflectance_percent": {"450 nm": 22, "550 nm": 20, "633 nm": 27, "650 nm": 32}, "permittivity_at_633_nm": {"ε1": 1.8, "ε2": 3.8}, "dip_in_reflectance": {"wavelength_nm": 550, "reflectance_percent": 20}, "interband_ε2": {"0.5 eV": 70, "0.75 eV": 29, "1 eV": 19, "1.25 eV": 11, "1.5 eV": 6.1, "2 eV": 3.7, "3 eV": 4.5, "5 eV": 11}, "colour_CIELAB": {"L*": 53, "a*": 7, "b*": -2, "C*": 7}, "sunlight_absorbed_by_an_opaque_piece_percent": 58, "daylight_through_a_10_nm_film_percent": 66, "width_of_hyperbolic_range_eV": 0.0, "absorption_of_a_small_sphere_in_water_um2_per_um3": {"400 to 700 nm": 15, "700 to 1350 nm": 13}, "mean_interband_ε2_from_800_to_2500_nm": 23}, "ground_state": {"method": "r²SCAN", "program": "dft", "energy_above_hull_meV_per_atom": 38, "magnetic_order": "none"}, "notes_on_the_results": {"notes": ["The free electrons' plasma energy is 2.14 eV (2.4 at 54° from a, 2.1 along b and 1.9 at 32° from c). The plasmon is given for light polarised in the direction in which the crystal conducts best. That polarisation's ε₁ first rises through zero at 0.32 eV, but with an ε₂ of 98 that is too damped to count as a plasmon. The lowest zero that is sharp, or has little loss, is the plasmon at 17.14 eV.", "Up to 8 eV, the mean ε₂ of the transitions between bands has a local peak of 11 at 4.5 eV. For light polarised in the direction in which the crystal conducts best, the ε₂ of the transitions between bands is already over 1 at 0.3 eV, the lowest energy that is looked at, so no onset is given. A clear window, in which it stays under 1 just above the plasmon, is looked for only where the plasmon lies under 5 eV.", "At 633 nm, by axis, ε is −0.82 + 3.3i at 53° from a, 0.00 + 3.1i along b and 6.2 + 5.0i at 32° from c. Depending on the polarisation, the reflectance runs from 25 to 32%, a contrast of 7 points.", "Between 0.5 and 5 eV, a small sphere of it in water absorbs with its most prominent peak at 1.84 eV, where its cross-section for each volume is 31 μm² per μm³ and ε is −2.5 + 4.3i for the polarisation that absorbs most. By 5 eV that cross-section has risen further, to 42. The sphere's plasmon needs ε₁ near −3.5 and a small ε₂.", "From 0.58 eV to 2.01 eV, ε₁ is negative for one polarisation and positive for another, and that is the widest of several such stretches. But to count as hyperbolic it has to be larger in size than ε₂ in both, and no such range is 0.05 eV wide. Within that stretch it comes nearest at 1.61 eV, where ε is −4.3 + 4.6i along b and 5.2 + 5.6i at 31° from c."]}, "run_times": {"this_property": ["r²SCAN single point with independent-particle optics (12 atoms, 256 k-points, 128-point k-mesh for the optics, 142 bands, k·p interpolation between the k-points): 43 s on 16 vCPUs (Intel Xeon)."]}}